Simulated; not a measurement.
{"formula": "C11H9Cl2N3O5", "space_group": "P-1", "property": "electric field gradients and quadrupole couplings", "method": {"name": "r²SCAN+rVV10", "program": "dft", "known_error": "In our tests on 74 crystals, 83 quadrupole couplings of various elements lay typically 10% from the measured ones, and within 25% four times in five, though small ones can be far off."}, "notes": ["The gradients are for atoms at rest. Vzz is the tensor's principal value of largest size. A coupling is the size of eQVzz/h, for the isotope's tabulated quadrupole moment Q (Stone, IAEA, INDC(NDS)-0833, 2021). A site's number counts its element's sites in the structure's order.", "Our tests had no ²H, and no ¹⁴N in a molecule. Where water or a CH₃, NH₃ or NH₄ group turns, a measured coupling is an average, and can be far smaller.", "The remaining notes are on the crystal's structure and ground state.", "In a crystal of molecules, the gap in r²SCAN+rVV10 was typically 35 to 45% narrower than by G₀W₀ in our tests."], "caution": "Some of these results are doubtful; see the notes after them.", "values": {"sites": {"C1": {"Vzz_1e21_V_per_m2": 2.81, "asymmetry": 0.89}, "C2": {"Vzz_1e21_V_per_m2": -1.24, "asymmetry": 0.3}, "C3": {"Vzz_1e21_V_per_m2": -2.98, "asymmetry": 0.14}, "C4": {"Vzz_1e21_V_per_m2": 3.67, "asymmetry": 0.16}, "C5": {"Vzz_1e21_V_per_m2": 1.83, "asymmetry": 0.47}, "C6": {"Vzz_1e21_V_per_m2": 2.25, "asymmetry": 0.25}, "C7": {"Vzz_1e21_V_per_m2": 3.24, "asymmetry": 0.92}, "C8": {"Vzz_1e21_V_per_m2": 3.97, "asymmetry": 0.27}, "C9": {"Vzz_1e21_V_per_m2": -3.33, "asymmetry": 0.8}, "C10": {"Vzz_1e21_V_per_m2": -2.87, "asymmetry": 0.96}, "C11": {"Vzz_1e21_V_per_m2": 2.17, "asymmetry": 0.39}, "H1": {"Vzz_1e21_V_per_m2": 2.62, "asymmetry": 0.01, "isotope": "2H", "quadrupole_coupling_size_MHz": 0.181, "highest_NQR_line_MHz": 0.136}, "H2": {"Vzz_1e21_V_per_m2": 3.21, "asymmetry": 0.14, "isotope": "2H", "quadrupole_coupling_size_MHz": 0.222, "highest_NQR_line_MHz": 0.174}, "H3": {"Vzz_1e21_V_per_m2": 2.78, "asymmetry": 0.08, "isotope": "2H", "quadrupole_coupling_size_MHz": 0.192, "highest_NQR_line_MHz": 0.148}, "H4": {"Vzz_1e21_V_per_m2": 2.77, "asymmetry": 0.08, "isotope": "2H", "quadrupole_coupling_size_MHz": 0.191, "highest_NQR_line_MHz": 0.147}, "H5": {"Vzz_1e21_V_per_m2": 2.8, "asymmetry": 0.08, "isotope": "2H", "quadrupole_coupling_size_MHz": 0.193, "highest_NQR_line_MHz": 0.149}, "H6": {"Vzz_1e21_V_per_m2": 2.69, "asymmetry": 0.07, "isotope": "2H", "quadrupole_coupling_size_MHz": 0.186, "highest_NQR_line_MHz": 0.142}, "H7": {"Vzz_1e21_V_per_m2": 2.66, "asymmetry": 0.06, "isotope": "2H", "quadrupole_coupling_size_MHz": 0.184, "highest_NQR_line_MHz": 0.141}, "H8": {"Vzz_1e21_V_per_m2": 2.74, "asymmetry": 0.08, "isotope": "2H", "quadrupole_coupling_size_MHz": 0.189, "highest_NQR_line_MHz": 0.146}, "H9": {"Vzz_1e21_V_per_m2": 2.83, "asymmetry": 0.07, "isotope": "2H", "quadrupole_coupling_size_MHz": 0.196, "highest_NQR_line_MHz": 0.15}, "O1": {"Vzz_1e21_V_per_m2": 21.3, "asymmetry": 0.82, "isotope": "17O", "quadrupole_coupling_size_MHz": 13.2, "highest_NQR_line_MHz": 3.6}, "O2": {"Vzz_1e21_V_per_m2": 21.0, "asymmetry": 0.89, "isotope": "17O", "quadrupole_coupling_size_MHz": 13.0, "highest_NQR_line_MHz": 3.49}, "O3": {"Vzz_1e21_V_per_m2": 17.0, "asymmetry": 0.4, "isotope": "17O", "quadrupole_coupling_size_MHz": 10.5, "highest_NQR_line_MHz": 3.06}, "O4": {"Vzz_1e21_V_per_m2": -22.5, "asymmetry": 0.57, "isotope": "17O", "quadrupole_coupling_size_MHz": 13.9, "highest_NQR_line_MHz": 3.95}, "O5": {"Vzz_1e21_V_per_m2": -22.6, "asymmetry": 0.57, "isotope": "17O", "quadrupole_coupling_size_MHz": 14.0, "highest_NQR_line_MHz": 3.97}, "N1": {"Vzz_1e21_V_per_m2": 2.3, "asymmetry": 0.28, "isotope": "14N", "quadrupole_coupling_size_MHz": 1.14, "highest_NQR_line_MHz": 0.934}, "N2": {"Vzz_1e21_V_per_m2": -5.99, "asymmetry": 0.72, "isotope": "14N", "quadrupole_coupling_size_MHz": 2.96, "highest_NQR_line_MHz": 2.76}, "N3": {"Vzz_1e21_V_per_m2": -3.09, "asymmetry": 0.1, "isotope": "14N", "quadrupole_coupling_size_MHz": 1.53, "highest_NQR_line_MHz": 1.18}, "Cl1": {"Vzz_1e21_V_per_m2": 35.7, "asymmetry": 0.09, "Vzz_axis": "towards a neighbouring C", "isotope": "35Cl", "quadrupole_coupling_size_MHz": 70.4, "highest_NQR_line_MHz": 35.3}, "Cl2": {"Vzz_1e21_V_per_m2": 36.8, "asymmetry": 0.13, "Vzz_axis": "towards a neighbouring C", "isotope": "35Cl", "quadrupole_coupling_size_MHz": 72.7, "highest_NQR_line_MHz": 36.5}}}, "structure": {"cell": {"a": 8.563, "b": 9.128, "c": 9.109, "alpha": 71.13, "beta": 70.46, "gamma": 87.09}, "sites": [["C", "2i", 0.1004, 0.325, 0.3245], ["C", "2i", 0.1416, 0.2079, 0.4626], ["C", "2i", 0.1524, 0.4823, 0.2703], ["C", "2i", 0.1993, 0.753, 0.0918], ["C", "2i", 0.1964, 0.2846, 0.5621], ["C", "2i", 0.2156, 0.1974, 0.7112], ["C", "2i", 0.2371, 0.4427, 0.5016], ["C", "2i", 0.2676, 0.0941, 0.4089], ["C", "2i", 0.2769, 0.2701, 0.7944], ["C", "2i", 0.2944, 0.5151, 0.5889], ["C", "2i", 0.3149, 0.4291, 0.7368], ["H", "2i", 0.0302, 0.1318, 0.5433], ["H", "2i", 0.083, 0.5606, 0.0727], ["H", "2i", 0.1404, 0.803, 0.1894], ["H", "2i", 0.1684, 0.8158, 0.9825], ["H", "2i", 0.1863, 0.0733, 0.7586], ["H", "2i", 0.2285, 0.0393, 0.3356], ["H", "2i", 0.2832, 0.0044, 0.5147], ["H", "2i", 0.3335, 0.7623, 0.0624], ["H", "2i", 0.3611, 0.4858, 0.803], ["O", "2i", 0.0136, 0.6396, 0.8769], ["O", "2i", 0.0207, 0.8726, 0.706], ["O", "2i", 0.2256, 0.5363, 0.354], ["O", "2i", 0.4587, 0.3052, 0.2303], ["O", "2i", 0.4502, 0.9242, 0.7058], ["N", "2i", 0.0194, 0.2696, 0.2441], ["N", "2i", 0.1391, 0.5927, 0.1408], ["N", "2i", 0.4388, 0.1656, 0.303], ["Cl", "2i", 0.3166, 0.1578, 0.9707], ["Cl", "2i", 0.3443, 0.7119, 0.5078]], "relaxed_in": "r²SCAN+rVV10", "starting_structure": "a measured one from the Crystallography Open Database"}, "ground_state": {"method": "r²SCAN+rVV10", "program": "dft", "energy_above_hull_meV_per_atom": 477, "magnetic_order": "none"}, "notes_on_the_results": {"notes": ["By Löwdin's projections, Cl1's p orbital along the axis of Vzz holds 1.28 electrons, and the two across it 1.94 each on average; Cl2's p orbital along the axis of Vzz holds 1.25 electrons, and the two across it 1.93 each on average. These counts move charge from anions to cations, so they compare only between sites with like neighbours, and to about 0.03 electron. In our tests such counts followed large changes of a gradient, but not always those of about 10%.", "Where the asymmetry is near 1, Vzz's sign and axis say little.", "The remaining notes are on the crystal's structure and ground state.", "Its volume ends 7% smaller than in the measured structure from which it began. The calculation leaves out thermal and zero-point expansion."]}, "run_times": {"this_property": ["r²SCAN+rVV10 single point with electric field gradients (60 atoms, 64 k-points): 47 s on 16 vCPUs (Intel Xeon).", "r²SCAN+rVV10 single point (60 atoms, 64 k-points): 52 s on 16 vCPUs (Intel Xeon).", "Together these used 26 vCPU-minutes."]}}